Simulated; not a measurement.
{"formula": "Zr2CoRhSb2", "space_group": "Pm", "property": "relaxed structure and formation energy", "method": {"name": "r²SCAN", "program": "dft", "known_error": "On compounds other than oxides and halides in our tests, it missed measured formation enthalpies by 0.06 eV per atom and volumes by 1.6% on average. Its competing phases and elements may have used any of our builds. Put on one zero, their energies agreed within 0.13 meV per atom in nine of ten, but about one magnetic run in fifty ended in another state."}, "notes": ["A learned potential took the relaxation's first steps, and DFT finished it. No distortion of lower symmetry was looked for, except any that an order of spins or orbitals brings, so the crystal may be unstable against one.", "The values with spin–orbit coupling rest on a further run, with no atom moved. All the others leave it out.", "The hull is built from a list of measured and predicted phases of these elements, in the same method. Most of those were relaxed by a learned potential and then loosely by DFT, which in a few left the potential's cell as it was.", "In our tests the cohesive energies of 22 transition metals missed by 0.4 eV per atom on average, and a compound carries its elements' errors in proportion.", "A label such as Zr1 counts that element's sites, in the structure's order.", "Our list of phases has no other structure of this formula, so none was compared.", "r²SCAN puts the magnetic metals Cr, Fe and Co too low in energy beside many of their compounds, so one that has been made can seem unstable, most of all where that element is among its competing phases. In our tests, the formation energies of CoSb, Co₂P, Zr₂Co, HfCo₂, FeGe, FeSi and Cr₃Si lay about 0.1 to 0.2 eV per atom above measured ones, but those of Pt's alloys with Cr or Fe (CrPt₃, FePt, FePt₃ and Fe₃Pt) lay about as far below."], "caution": "Some of these results are doubtful; see the notes after them.", "values": {"formation_energy_eV_per_atom": -0.939, "energy_above_hull_meV_per_atom": 12, "cohesive_energy_eV_per_atom": 5.38, "band_gap_eV": 1.02, "gap_is_direct": false, "least_direct_gap_eV": 1.11, "density_g_per_cm3": 8.24, "volume_Å3_per_atom": 19.73, "magnetic_order": "none", "formation_energy_with_spin_orbit_eV_per_atom": -0.937, "band_gap_with_spin_orbit_eV": 0.99, "least_direct_gap_with_spin_orbit_eV": 1.08, "dimensions_of_bonding": 3, "is_polar": true, "nearest_neighbours_Å": {"Zr–Co": 2.59, "Co–Sb": 2.62, "Zr–Rh": 2.68}, "neighbours": {"Zr1, Zr4 and Zr6": "2 Co at 2.59 to 2.66 Å, 2 Rh at 2.70 to 2.72 Å and 6 Sb at 3.00 to 3.21 Å", "Zr2": "1 Co at 2.66 Å, 3 Rh (2 at 2.69 and 1 at 2.70 Å) and 6 Sb (1 at 3.06, 2 at 3.07 and 3 at 3.17 Å)", "Zr3 and Zr8": "3 Co at 2.66 to 2.68 Å, 1 Rh at 2.74 to 2.76 Å and 6 Sb at 3.02 to 3.09 Å", "Zr5": "3 Co (1 at 2.61 and 2 at 2.65 Å), 1 Rh at 2.72 Å and 6 Sb at 3.01 to 3.13 Å", "Zr7": "4 Rh (3 at 2.68 and 1 at 2.71 Å) and 6 Sb (2 at 3.13, 2 at 3.15 and 2 at 3.16 Å)", "Co1, Co2, Co3 and Co4": "4 Sb at 2.62 to 2.67 Å and 4 Zr at 2.59 to 2.68 Å", "Rh1, Rh2, Rh3 and Rh4": "4 Zr at 2.68 to 2.76 Å and 4 Sb at 2.70 to 2.74 Å", "Sb1": "4 Co (1 at 2.64, 2 at 2.66 and 1 at 2.67 Å) and 6 Zr (1 at 3.03, 1 at 3.04 and 4 at 3.05 Å)", "Sb2, Sb5 and Sb8": "2 Co at 2.64 to 2.66 Å, 2 Rh at 2.71 to 2.73 Å and 6 Zr at 3.00 to 3.21 Å", "Sb3, Sb4 and Sb6": "1 Co at 2.62 to 2.64 Å, 3 Rh at 2.70 to 2.74 Å and 6 Zr at 3.06 to 3.19 Å", "Sb7": "3 Co at 2.66 Å, 1 Rh at 2.70 Å and 6 Zr at 3.02 to 3.13 Å"}, "lowest_mixture_of_other_formulas": [{"formula": "ZrCoSb", "space_group": "F-43m", "share_of_atoms": 0.5, "formation_energy_eV_per_atom": -0.765, "structure_is_from": "OQMD"}, {"formula": "ZrRhSb", "space_group": "F-43m", "share_of_atoms": 0.5, "formation_energy_eV_per_atom": -1.138, "structure_is_from": "the Materials Project"}], "energy_above_that_mixture_meV_per_atom": 12}, "structure": {"cell": {"a": 7.583, "b": 4.37, "c": 14.507, "beta": 99.89}, "sites": [["Zr", "1a", 0, 0, 0], ["Zr", "1a", 0.2429, 0, 0.7488], ["Zr", "1a", 0.4907, 0, 0.4906], ["Zr", "1a", 0.7512, 0, 0.2493], ["Zr", "1b", 0.2388, 0.5, 0.248], ["Zr", "1b", 0.4859, 0.5, 0.9961], ["Zr", "1b", 0.7419, 0.5, 0.7458], ["Zr", "1b", 0.9916, 0.5, 0.49], ["Co", "1a", 0.0573, 0, 0.1862], ["Co", "1a", 0.3036, 0, 0.9351], ["Co", "1a", 0.8063, 0, 0.4308], ["Co", "1b", 0.3035, 0.5, 0.4303], ["Rh", "1a", 0.554, 0, 0.6821], ["Rh", "1b", 0.0547, 0.5, 0.6829], ["Rh", "1b", 0.5566, 0.5, 0.1851], ["Rh", "1b", 0.8063, 0.5, 0.9353], ["Sb", "1a", 0.1195, 0, 0.3706], ["Sb", "1a", 0.3625, 0, 0.1212], ["Sb", "1a", 0.6112, 0, 0.8736], ["Sb", "1a", 0.8658, 0, 0.614], ["Sb", "1b", 0.1235, 0.5, 0.8738], ["Sb", "1b", 0.3642, 0.5, 0.614], ["Sb", "1b", 0.6186, 0.5, 0.3738], ["Sb", "1b", 0.8756, 0.5, 0.1249]], "relaxed_in": "r²SCAN", "before_relaxation": {"source": "a calculated one from the Open Quantum Materials Database", "space_group": "Pm", "cell": {"a": 7.627, "b": 4.395, "c": 14.593, "beta": 99.89}, "sites": [["Zr", "1a", 0, 0, 0], ["Zr", "1a", 0.2431, 0, 0.749], ["Zr", "1a", 0.4902, 0, 0.4904], ["Zr", "1a", 0.7505, 0, 0.2493], ["Zr", "1b", 0.2376, 0.5, 0.2478], ["Zr", "1b", 0.4856, 0.5, 0.9958], ["Zr", "1b", 0.7419, 0.5, 0.7458], ["Zr", "1b", 0.9909, 0.5, 0.49], ["Co", "1a", 0.0565, 0, 0.186], ["Co", "1a", 0.3036, 0, 0.9348], ["Co", "1a", 0.8056, 0, 0.4309], ["Co", "1b", 0.3027, 0.5, 0.4304], ["Rh", "1a", 0.5539, 0, 0.682], ["Rh", "1b", 0.0547, 0.5, 0.6828], ["Rh", "1b", 0.5557, 0.5, 0.185], ["Rh", "1b", 0.8062, 0.5, 0.9352], ["Sb", "1a", 0.1188, 0, 0.3706], ["Sb", "1a", 0.3621, 0, 0.1211], ["Sb", "1a", 0.6115, 0, 0.8735], ["Sb", "1a", 0.8657, 0, 0.6141], ["Sb", "1b", 0.1232, 0.5, 0.8737], ["Sb", "1b", 0.364, 0.5, 0.614], ["Sb", "1b", 0.6177, 0.5, 0.3736], ["Sb", "1b", 0.8745, 0.5, 0.1247]]}}, "notes_on_the_results": {"notes": ["The formation energy is relative to ω-Zr (lower in r²SCAN than its usual form), ferromagnetic fcc Co (lower in r²SCAN than its usual form), fcc Rh and rhombohedral Sb.", "No moments survive from a start with parallel spins.", "The band gap is indirect, from Γ to the zone-boundary point k = (0.5, 0.5, −0.5). The least direct gap lies at Γ. Here k is in the reciprocal axes of the conventional cell.", "Without spin–orbit coupling, a narrow gap in r²SCAN of a compound of Sb, Te, Hg or Tl can be too wide as well as too narrow."]}, "run_times": {"relaxation_and_ground_state": ["The learned potential PET-OMat, first guess at the structure, which DFT may not use (24 atoms): 8 s on 4 vCPUs (Intel Xeon).", "r²SCAN single point, 2 runs (24 atoms): 26 s (24 k-points, spin-polarised) and 33 s (80 k-points) on 16 vCPUs (AMD EPYC).", "r²SCAN single point (24 atoms, 12 k-points): 24 s on 4 vCPUs (AMD EPYC).", "r²SCAN relaxation (24 atoms, 24 k-points, 4 steps): 25 s on 16 vCPUs (AMD EPYC).", "r²SCAN single point with band energies, 2 runs (24 atoms, 24 k-points): 18 s (bands at 21 k-points) and 45 s (bands at 73 k-points) on 16 vCPUs (AMD EPYC).", "r²SCAN+SOC single point with band energies (24 atoms, 12 k-points, bands at 11 k-points): 68 s on 16 vCPUs (Intel Xeon).", "Together these used 59 vCPU-minutes."]}}